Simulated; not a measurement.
{"formula": "ZrNb3C4", "space_group": "R-3m", "property": "surface energy and work function", "of": {"face": "(0 0 0 1)", "termination": "half a plane of Nb, with C at 1.28 Å, Nb at 2.56 Å, C at 3.84 Å and Zr at 5.24 Å beneath it as cut"}, "method": {"name": "r²SCAN on a slab", "program": "dft", "known_error": "In our r²SCAN tests, work functions were 0.2 eV too low on average and up to 0.7 (37 faces of 16 crystals), and five elements' mean surface energies within 21% of measurement; compounds' are untested."}, "notes": ["The surface stress is rough: in our test on one face of a metal, it went from 0.8 to 1.9 N/m with the mesh and the thickness.", "The cut leaves half of one plane on each side, and a face that ends in a whole plane can have very different values.", "The cut breaks 56.2 Nb–Nb (3.16 to 3.20 Å) and 33.7 Nb–C (2.25 Å) bonds per nm², for the two new faces together.", "The slab is bare and stoichiometric. A learned potential (PET-OMat) chose its cut and starting positions, from which r²SCAN relaxed it. A reconstruction may have been missed, and no other thickness was tried."], "values": {"surface_energy_J_per_m2": 3.49, "work_function_eV": 3.14, "tensile_surface_stress_averaged_over_directions_N_per_m": 0.2, "outer_atoms_move_out_from_slab_middle_A": {"Nb": -0.29}}, "structure": {"cell": {"a": 3.205, "c": 31.448}, "sites": [["Zr", "3a", 0, 0, 0], ["Nb", "3b", 0, 0, 0.5], ["Nb", "6c", 0, 0, 0.2482], ["C", "6c", 0, 0, 0.1259], ["C", "6c", 0, 0, 0.3778]], "relaxed_in": "r²SCAN", "starting_structure": "a calculated one from the Materials Project", "slab": {"atoms": 32, "thickness_A": 21.0, "surface_cell": {"a": 3.2, "b": 5.55, "gamma": 90.0}}}, "ground_state": {"method": "r²SCAN", "program": "dft", "energy_above_hull_meV_per_atom": 9, "magnetic_order": "none"}, "notes_on_the_results": {"notes": ["Another cut of this face gives 3.68 J/m²."]}, "run_times": {"this_property": ["The learned potential PET-OMat, first guess at the structure, which DFT may not use (8 atoms): 12 s on 4 vCPUs (Intel Xeon).", "The learned potential PET-OMat, screening and relaxations of candidate slabs, 3 runs (at most 112 atoms): from 25 s (1 face) to 2.5 min (14 faces) on 16 vCPUs (AMD EPYC), summing to 3.7 min.", "r²SCAN relaxation in a fixed cell (40 atoms, 36 k-points, cell with vacuum, 7 steps): 33 s on 16 vCPUs (Intel Xeon).", "r²SCAN single point (40 atoms, 85 k-points, cell with vacuum): 3 s on one H100 GPU.", "r²SCAN single point (8 atoms, 2,465 k-points): 42 s on 16 vCPUs (Intel Xeon).", "r²SCAN relaxation in a fixed cell, 4 runs (cell with vacuum): from 35 s (32 atoms, 84 k-points, 5 steps) to 99 s (64 atoms, 24 k-points, 7 steps) on 16 vCPUs (AMD EPYC), summing to 3.6 min.", "r²SCAN single point, 7 runs: from 23 s (8 atoms, 2,448 k-points) to 94 s (64 atoms, 54 k-points, cell with vacuum) on 16 vCPUs (AMD EPYC), summing to 5.2 min.", "Together these used 3.7 vCPU-hours and 3 s of an H100.", "These runs were for 5 cuts of its faces together."]}}